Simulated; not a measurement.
{"formula": "Ag15InGa4", "space_group": "P4/mmm", "property": "electric field gradients and quadrupole couplings", "method": {"name": "r²SCAN", "program": "dft", "known_error": "In our tests on 74 crystals, 83 quadrupole couplings of various elements lay typically 10% from the measured ones, and within 25% four times in five, though small ones can be far off."}, "notes": ["Spin–orbit coupling is left out, which can move the gradients at and beside In. In our tests it moved some heavy elements' by next to nothing, and Bi's in Bi₂Se₃ by over half."], "caution": "Some of these results are doubtful; see the notes after them.", "values": {"sites": null}, "structure": {"cell": {"a": 4.096, "c": 20.533}, "sites": [["Ag", "1a", 0, 0, 0], ["Ag", "2e", 0, 0.5, 0.5], ["Ag", "2g", 0, 0, 0.2042], ["Ag", "2g", 0, 0, 0.4013], ["Ag", "4i", 0, 0.5, 0.1054], ["Ag", "4i", 0, 0.5, 0.3027], ["In", "1c", 0.5, 0.5, 0], ["Ga", "2h", 0.5, 0.5, 0.2038], ["Ga", "2h", 0.5, 0.5, 0.4015]], "relaxed_in": "r²SCAN", "starting_structure": "a calculated one from the Alexandria database"}, "ground_state": {"method": "r²SCAN", "program": "dft", "energy_above_hull_meV_per_atom": 36, "magnetic_order": "none"}, "notes_on_the_results": {"notes": ["The gradients are for atoms at rest. Vzz is the tensor's principal value of largest size, in 10²¹ V/m², and η its asymmetry. C_Q is the size of eQVzz/h, for ⁶⁹Ga, which has spin 3/2 and Q = +171 mb (Stone, IAEA, INDC(NDS)-0833, 2021). A site's number counts its element's sites in the structure's order. None is given as a value, since a gradient at Ga didn't settle.", "The gradient at Ga1 didn't settle, since its Vzz of about −0.22 changes by 0.38 on a coarser mesh of k-points.", "The gradient at Ga2 didn't settle, since its Vzz of about +0.09 changes by 0.35 on a coarser mesh of k-points.", "Vzz at other sites: Ag1 −3.35, Ag2 −3.51, Ag3 −3.70, Ag4 −3.52, Ag5 −3.12, Ag6 −3.57, In −0.12. Vzz at In is unsure, since it changes much with the k-points.", "At another element's site that isn't called unsure, a coarser mesh of k-points may change the gradient by up to a quarter, or by 0.04 × 10²¹ V/m² where it is small."]}, "run_times": {"this_property": ["r²SCAN single point with electric field gradients, 2 runs (20 atoms): 18 s (288 k-points) and 32 s (576 k-points) on 16 vCPUs (Intel Xeon)."]}}